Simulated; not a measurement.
{"formula": "YGe", "space_group": "Cmcm", "property": "Bader charges", "method": {"name": "r²SCAN, with Bader's analysis of the density", "program": "our DFT code", "known_error": "In our tests on over 100 crystals, our DFT code's and VASP's mean charges of an element differed by 0.01 e in the median, and by about 0.3 e at most, in perchlorates, where our DFT code's match a calculation with all the electrons."}, "notes": ["A Bader charge is not an oxidation state: in a salt it's usually smaller, and in an alloy it also counts how the atoms share the space.", "Our own script averages the atoms' charges, and gives any maximum of the density on a bond between two like atoms of a non-metal or metalloid to those atoms.", "Electrons between the atoms, as in an electride, count as an atom's unless the density has a maximum there."], "structure": {"cell": {"a": 4.286, "b": 10.728, "c": 3.955}, "sites": [["Y", "4c", 0, 0.1384, 0.25], ["Ge", "4c", 0, 0.4152, 0.25]], "relaxed_in": "r²SCAN", "starting_structure": "a calculated one from the Materials Project"}, "values": {"mean_charges_e": {"Y": 1.53, "Ge": -1.53}, "mean_basin_volumes_Å3": {"Y": 17.0, "Ge": 28.5}}, "ground_state": {"method": "r²SCAN", "program": "our DFT code", "energy_above_hull_meV_per_atom": 0, "magnetic_order": "none"}, "run_times": {"this_property": ["Our DFT code, r²SCAN single point with Bader charges (4 atoms, 2,304 k-points): 15 s on 4 vCPUs (AMD EPYC)."]}}